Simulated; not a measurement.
{"formula": "Ni3Si", "space_group": "Pm-3m", "property": "surface energy and work function", "of": {"face": "(1 1 0)", "termination": "half a plane of Ni, with NiSi at 1.23 Å beneath it as cut"}, "method": {"name": "r²SCAN on a slab", "program": "dft", "known_error": "In our r²SCAN tests, work functions were 0.2 eV too low on average and up to 0.7 (37 faces of 16 crystals), and five elements' mean surface energies within 21% of measurement; compounds' are untested."}, "notes": ["The slab has no spin, so any moment that Ni would take up at the face is left out.", "The surface stress is rough: in our test on one face of a metal, it went from 0.8 to 1.9 N/m with the mesh and the thickness.", "The cut leaves half of one plane on each side, and a face that ends in a whole plane can have very different values.", "The cut breaks 35.3 Ni–Ni (2.45 Å) and 35.3 Ni–Si (2.45 Å) bonds per nm², for the two new faces together.", "The slab is bare and stoichiometric. A learned potential (PET-OMat) chose its cut and starting positions, from which r²SCAN relaxed it. A reconstruction may have been missed, and no other thickness was tried."], "caution": "The crystal's structure or ground state is in some doubt; see the notes after the results.", "structure": {"cell": {"a": 3.464}, "sites": [["Ni", "3c", 0, 0.5, 0.5], ["Si", "1a", 0, 0, 0]], "relaxed_in": "r²SCAN", "starting_structure": "a calculated one from the Materials Project", "slab": {"atoms": 48, "thickness_A": 14.7, "surface_cell": {"a": 4.9, "b": 6.93, "gamma": 90.0}}}, "values": {"surface_energy_J_per_m2": 2.56, "work_function_eV": 4.29, "tensile_surface_stress_averaged_over_directions_N_per_m": 1.8, "outer_atoms_move_out_from_slab_middle_A": {"Ni": -0.17}}, "ground_state": {"method": "r²SCAN", "program": "dft", "energy_above_hull_meV_per_atom": 0, "magnetic_order": "none"}, "notes_on_the_results": {"notes": ["Another cut of this face gives 2.59 J/m², as the mean of its two sides.", "Another cut of this face gives 2.55 J/m².", "The remaining notes are on the crystal's structure and ground state.", "Learned potentials relaxed some other structures of this formula and put them higher, and DFT didn't calculate them, so one may still be lower."]}, "run_times": {"this_property": ["The learned potential PET-OMat, screening and relaxations of candidate slabs, 3 runs (at most 112 atoms): from 29 s (1 face) to 73 s (8 faces) on 16 vCPUs, summing to 2.3 min.", "r²SCAN relaxation in a fixed cell, 5 runs (cell with vacuum): from 45 s (28 atoms, 64 k-points, 4 steps) to 7.8 min (48 atoms, 48 k-points, 5 steps) on 16 vCPUs (AMD EPYC), summing to 17 min.", "r²SCAN single point, 5 runs (cell with vacuum): from 20 s (28 atoms, 144 k-points) to 4.2 min (48 atoms, 96 k-points) on 16 vCPUs, summing to 8.4 min.", "r²SCAN single point, 4 runs: from 22 s (4 atoms, 4,864 k-points) to 2.6 min (8 atoms, 2,592 k-points) on 4 vCPUs (AMD EPYC), summing to 4.4 min.", "Together these used 7.5 vCPU-hours.", "These runs were for 5 cuts of its faces together."]}}